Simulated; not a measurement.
{"formula": "Fe7Co", "space_group": "Immm", "property": "surface energy and work function", "of": {"face": "(0 0 1)", "terminations": ["2 Fe, with FeCo at 2.01 Å beneath it as cut", "2 Fe, with 2 Fe at 2.02 Å and FeCo at 4.03 Å beneath it as cut"]}, "method": {"name": "r²SCAN on a slab", "program": "dft", "known_error": "In our r²SCAN tests on four faces of Fe and Ni, work functions were 0.25 to 1.0 eV too low, and Fe's mean surface energy matched measurement; other magnets' are untested."}, "notes": ["The slab was started in the crystal's magnetic order, and no other was tried at the face.", "The surface stress is rough: in our test on one face of a metal, it went from 0.8 to 1.9 N/m with the mesh and the thickness.", "The moments are sizes, for each element's outermost atoms, however deep those lie. Each is within a sphere whose radius is about 0.4 of its atom's shortest bond, so a change in that bond at the face changes the value by that alone.", "The cut breaks 69.5 Fe–Fe (2.46 to 2.88 Å) bonds per nm², for the two new faces together.", "The slab's two sides differ, so its energy and stress are their means, and any pair of numbers is in the order of the terminations.", "The slab is bare and stoichiometric. A learned potential (PET-OMat) chose its cut and starting positions, from which r²SCAN relaxed it, with its middle held. A reconstruction may have been missed, and no other thickness was tried.", "The remaining notes are on the crystal's structure and ground state.", "r²SCAN puts the magnetic metals Cr, Fe and Co too low in energy beside many of their compounds, so one that has been made can seem unstable, most of all where that element is among its competing phases.", "r²SCAN can give a metal moments that are too large, or that the real one lacks, and can choose the wrong order."], "values": {"mean_surface_energy_J_per_m2": 2.57, "work_function_eV": [4.86, 4.91], "mean_tensile_surface_stress_averaged_over_directions_N_per_m": 1.9, "outer_atoms_move_out_from_slab_middle_A": [{"Fe": -0.01}, {"Fe": -0.02}], "moment_within_spheres_of_topmost_atoms_μB": [{"Fe": 2.95, "Co": 1.92}, {"Fe": 2.94, "Co": 1.91}], "their_moment_within_spheres_in_the_crystal_μB": [{"Fe": 2.78, "Co": 1.91}, {"Fe": 2.77, "Co": 1.91}]}, "structure": {"cell": {"a": 2.846, "b": 4.043, "c": 16.128}, "sites": [["Fe", "2a", 0, 0, 0], ["Fe", "4i", 0, 0, 0.2501], ["Fe", "4j", 0.5, 0, 0.1258], ["Fe", "4j", 0.5, 0, 0.3768], ["Co", "2c", 0.5, 0.5, 0]], "relaxed_in": "r²SCAN", "starting_structure": "a calculated one from the Alexandria database", "slab": {"atoms": 16, "thickness_A": 16.1, "surface_cell": {"a": 2.85, "b": 4.04, "gamma": 90.0}}}, "ground_state": {"method": "r²SCAN", "program": "dft", "energy_above_hull_meV_per_atom": 3, "magnetic_order": "ferromagnetic"}, "notes_on_the_results": {"notes": ["Another cut of this face gives 2.62 J/m², as the mean of its two sides."]}, "run_times": {"this_property": ["The learned potential PET-OMat, first guess at the structure, which DFT may not use (8 atoms): 13 s on 4 vCPUs (AMD EPYC).", "The learned potential PET-OMat, screening and relaxations of candidate slabs, 3 runs (at most 96 atoms): from 60 s (1 face) to 2.6 min (14 faces) on 16 vCPUs, summing to 4.7 min.", "r²SCAN relaxation in a fixed cell, 7 runs (spin-polarised, cell with vacuum): from 50 s (16 atoms, 117 k-points, 5 steps) to 4.6 min (64 atoms, 26 k-points, 5 steps) on 16 vCPUs (AMD EPYC), summing to 19 min.", "r²SCAN single point, 12 runs (spin-polarised): from 57 s (8 atoms, 2,394 k-points) to 5.8 min (48 atoms, 76 k-points, cell with vacuum) on 16 vCPUs (AMD EPYC), summing to 28 min.", "Together these used 14 vCPU-hours.", "These runs were for 7 cuts of its faces together."]}}